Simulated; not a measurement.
{"formula": "C6H17BClN", "space_group": "P2_1", "property": "refractive index and optical absorption", "method": {"name": "r²SCAN+rVV10 by independent particles, moved to HSE06's gap, without excitons, local fields, phonons or spin–orbit coupling", "program": "dft", "known_error": "In our tests on three crystals of molecules or rare-gas atoms the refractive index was 6 to 9% too high, partly because their relaxed cells are denser than the measured ones."}, "notes": ["The onsets rest on HSE06's gap, which is too narrow in such crystals, and leave out excitons, which lower a real edge and so take back much of that error, or reverse it. In our two tests, that gap lay 0.3 and 0.4 eV above the measured edge of absorption.", "The remaining notes are on the crystal's structure and ground state.", "In a crystal of molecules, the gap in r²SCAN+rVV10 was typically 35 to 45% narrower than by G₀W₀ in our tests."], "values": {"refractive_index_at_long_wavelengths": 1.61, "electronic_permittivity": 2.59, "refractive_index_at_589_nm": 1.62, "refractive_index_at_589_nm_by_polarisation": {"along a": 1.61, "perpendicular to the ab plane": 1.62, "along b": 1.65}, "birefringence_at_long_wavelengths": 0.037, "birefringence_at_589_nm": 0.039, "abbe_number": 68, "onset_of_direct_absorption_at_1_per_μm_eV": 7.62, "onset_above_band_gap_eV": 0.4, "onset_of_direct_absorption_at_10_per_μm_eV": 8.37, "direct_absorption_at_589_nm_per_μm": 0, "efficiency_of_an_ideal_solar_cell_0.5_μm_thick_by_direct_absorption_percent": 0.0}, "structure": {"cell": {"a": 6.027, "b": 10.487, "c": 6.926, "beta": 112.43}, "sites": [["C", "2a", 0.0117, 0, 0.3669], ["C", "2a", 0.0367, 0.9078, 0.5421], ["C", "2a", 0.0489, 0.1254, 0.836], ["C", "2a", 0.2065, 0.8521, 0.9074], ["C", "2a", 0.2643, 0.072, 0.8012], ["C", "2a", 0.4013, 0.8597, 0.1236], ["H", "2a", 0.0527, 0.5931, 0.6073], ["H", "2a", 0.0271, 0.0835, 0.9716], ["H", "2a", 0.0627, 0.8106, 0.4985], ["H", "2a", 0.0328, 0.8803, 0.909], ["H", "2a", 0.1187, 0.6141, 0.2994], ["H", "2a", 0.0797, 0.2273, 0.8683], ["H", "2a", 0.1218, 0.4623, 0.7777], ["H", "2a", 0.1251, 0.4086, 0.4226], ["H", "2a", 0.1794, 0.0126, 0.3445], ["H", "2a", 0.1881, 0.7545, 0.8488], ["H", "2a", 0.2955, 0.1222, 0.676], ["H", "2a", 0.3477, 0.8028, 0.2305], ["H", "2a", 0.3414, 0.4254, 0.114], ["H", "2a", 0.4323, 0.9568, 0.1847], ["H", "2a", 0.4261, 0.0832, 0.9417], ["H", "2a", 0.4298, 0.3216, 0.874], ["H", "2a", 0.4908, 0.4612, 0.421], ["B", "2a", 0.4987, 0.9006, 0.7225], ["N", "2a", 0.2481, 0.9328, 0.7441], ["Cl", "2a", 0.4864, 0.2249, 0.3341]], "relaxed_in": "r²SCAN+rVV10", "starting_structure": "a measured one from the Crystallography Open Database"}, "ground_state": {"method": "r²SCAN+rVV10", "program": "dft", "energy_above_hull_meV_per_atom": 116, "magnetic_order": "none"}, "notes_on_the_results": {"notes": ["Every transition is moved up by 0.98 eV, which makes the least direct gap 7.23 eV, as in HSE06. That is also its band gap, to within 0.02 eV.", "The transition across r²SCAN+rVV10's least direct gap, at Γ, is weak: its Kane energy 2|p|²/m is 0.01 eV, as a mean over polarisations. The first transition at that point whose mean Kane energy is 1 eV or more lies 1.92 eV higher.", "Direct absorption that is under 1 per μm, but can still matter in a thick piece, begins at the least direct gap of 7.23 eV.", "Some polarisation reaches 1 per μm at 7.52 eV, and at 7.78 eV all of them do, a spread of 0.26 eV. The first polarisation lies nearly perpendicular to the ab plane and the last at 5° from a, 87° apart.", "Up to 14 eV, the mean ε₂, smoothed by 0.1 eV, has a peak of 4.4 at 12.3 eV.", "The remaining notes are on the crystal's structure and ground state.", "Its volume ends 7% smaller than in the measured structure from which it began. The calculation leaves out thermal and zero-point expansion."]}, "run_times": {"this_property": ["HSE06 single point with band energies (52 atoms, 20 k-points, bands at 7 k-points): 1.7 min on 16 vCPUs (Intel Xeon).", "r²SCAN+rVV10 single point with independent-particle optics (52 atoms, 48 k-points, 172 bands, k·p interpolation between the k-points): 57 s on 16 vCPUs (Intel Xeon).", "r²SCAN+rVV10 single point with independent-particle optics (52 atoms, 48 k-points, 1 k-point for the optics, 83 empty bands): 62 s on 16 vCPUs (Intel Xeon).", "Together these used 58 vCPU-minutes."]}}